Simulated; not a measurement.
{"formula": "Ru2MnAl", "space_group": "P4/mmm", "property": "optical response and colour of a metal", "method": {"name": "r²SCAN", "program": "dft", "known_error": "In our tests on 21 metals, its reflectance near 633 nm missed the measured one by 4 percentage points in the median, but by 19 to 28 in copper, TiN and AuAl₂, and in an earlier test by 38 in VN."}, "notes": ["The spectrum is that of independent particles, without local fields or spin–orbit coupling. The free electrons' damping isn't calculated, but taken as 0.1 eV. The transitions between bands are smeared by 0.1 eV, and their lifetimes, which would smooth peaks and dips, are left out.", "A reflectance is a flat surface's at normal incidence, and the colour is that of its mirror reflection in daylight. They and ε are means over polarisations. The film is free-standing and has that mean ε, and the sunlight is AM1.5G. The sphere is far smaller than the wavelength, and a value for a range is a mean over photon energy. The dip is the lowest clear local minimum from 390 to 750 nm, and its place is only rough.", "These are the figures of the magnetic order that is given, and can change much with that order. The plasma energy and colour can be far off if the moments are false.", "The lowest plasmon is taken as the first energy at which ε₁ rises through zero with an ε₂ under 2, or under 5 if that zero is sharp. The strongest peak of energy loss can lie far higher. Over 8 eV ε₁ often grazes zero, so the plasmon can be many eV wide, and another zero could have counted. Its energy hasn't been tested against measurement.", "The remaining notes are on the crystal's structure and ground state.", "r²SCAN can give a metal moments that are too large, or that the real one lacks, and can choose the wrong order."], "structure": {"cell": {"a": 4.222, "c": 2.973}, "sites": [["Ru", "2e", 0, 0.5, 0.5], ["Mn", "1a", 0, 0, 0], ["Al", "1c", 0.5, 0.5, 0]], "relaxed_in": "r²SCAN", "starting_structure": "a calculated one from the Open Quantum Materials Database"}, "values": {"unscreened_plasma_energy_of_free_electrons_eV": 4.82, "least_unscreened_plasma_energy_over_polarisations_eV": 4.64, "polarisation_of_plasmon_and_onset": "none, as they are those of the mean ε", "lowest_plasmon_eV": 20.02, "interband_onset_eV": null, "reflectance_percent": {"450 nm": 50, "550 nm": 52, "633 nm": 54, "650 nm": 55}, "permittivity_at_633_nm": {"ε1": -0.57, "ε2": 20}, "dip_in_reflectance": {"wavelength_nm": 500, "reflectance_percent": 48}, "interband_ε2": {"0.5 eV": 53, "0.75 eV": 42, "1 eV": 31, "1.25 eV": 32, "1.5 eV": 30, "2 eV": 19, "3 eV": 20, "5 eV": 8.6}, "plasmonic_quality_−ε1/ε2_at_633_nm": 0.03, "colour_CIELAB": {"L*": 77, "a*": 2, "b*": 2, "C*": 3}, "sunlight_absorbed_by_an_opaque_piece_percent": 41, "daylight_through_a_10_nm_film_percent": 24, "width_of_hyperbolic_range_eV": 0.0, "absorption_of_a_small_sphere_in_water_um2_per_um3": {"400 to 700 nm": 12, "700 to 1350 nm": 4.8}, "mean_interband_ε2_from_800_to_2500_nm": 36}, "ground_state": {"method": "r²SCAN", "program": "dft", "energy_above_hull_meV_per_atom": 24, "magnetic_order": "antiferromagnetic"}, "notes_on_the_results": {"notes": ["The free electrons' plasma energy is 4.82 eV (4.6 across c and 5.2 along c). The mean ε₁ first rises through zero at 1.15 eV, but with an ε₂ of 31 that is too damped to count as a plasmon. The lowest zero that is sharp, or has little loss, is the plasmon at 20.02 eV.", "Up to 8 eV, the mean ε₂ of the transitions between bands has a local peak of 22 at 3.3 eV. It is already over 1 at 0.3 eV, the lowest energy that is looked at, so no onset is given. A clear window, in which it stays under 1 just above the plasmon, is looked for only where the plasmon lies under 5 eV.", "At 633 nm, by axis, ε is 1.0 + 20i across c and −3.7 + 22i along c. Depending on the polarisation, it reflects 53% across c and 58% along c, a contrast of 6 points by the unrounded values.", "The absorption of a small sphere of it in water has no strong, clear peak between 0.5 and 5 eV, but rises to 62 μm² per μm³ by 5 eV. The sphere's plasmon needs ε₁ near −3.5 and a small ε₂.", "From 1.88 eV to 2.33 eV, ε₁ is negative for one polarisation and positive for another, and that is the widest of several such stretches. But to count as hyperbolic it has to be larger in size than ε₂ in both, and no such range is 0.05 eV wide. Within that stretch it comes nearest at 2.24 eV, where ε is 3.1 + 19i across c and −1.9 + 18i along c.", "The remaining notes are on the crystal's structure and ground state.", "The crystal lies 24 meV per atom above another structure of this formula, one from the Materials Project in space group Fm-3m."]}, "run_times": {"this_property": ["r²SCAN single point with independent-particle optics (8 atoms, 2,048 k-points, 115 bands, k·p interpolation between the k-points, spin-polarised): 1.8 min on 16 vCPUs (Intel Xeon)."]}}